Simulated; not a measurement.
{"formula": "Ti6IrTe2", "space_group": "P-62m", "property": "orbital make-up of the electronic states", "method": {"name": "r²SCAN, with Löwdin's projections of the states", "program": "our DFT code", "known_error": "In our tests on 61 crystals, our DFT code and VASP agreed within 0.05 eV on a centre and 1 point on a share nine times in ten, but another choice of orbitals often changes a share by 10 to 60% of itself, and typically moves a centre by 0.1 eV, or by 0.3 for an early metal's d and 0.7 for a metal's p."}, "notes": ["Our DFT code projects the states on free atoms' orbitals, made orthogonal by Löwdin's method, and our own script averages over energy, so counts and shares are approximate.", "A shell's centre is the mean energy of the middle 80% of its filled states, over all its element's atoms, and its marks are the means around their 10% and 90% points. Its count includes its share of the bonds, so a formally empty shell has one too.", "Energies are from the Fermi level, and states are counted down to −12 eV, or −17 for Ti 3d, Te 5s and Te 5p. A shell may have gaps between its marks, so its centre is a mean and needn't be a level. Weight in a distant band can pull a mark far out, and the centre too.", "Densities of states are of both spins, and are converged to about 5%, except beside narrow peaks and in dips. Those at the Fermi level are averaged over about 0.1 eV, so beside a steep edge they take in its tail.", "The rest of the states lies in shells that aren't named, such as most elements' outer s, or in no orbital, as between the atoms. Most metals' empty p shells aren't projected on, so their neighbours' counts and shares take in part of that weight.", "These states are calculated without spin–orbit coupling, which would split Ir 5d and Te 5p."], "structure": {"cell": {"a": 7.286, "c": 3.509}, "sites": [["Ti", "3f", 0.4036, 0, 0], ["Ti", "3g", 0.751, 0, 0.5], ["Ir", "1a", 0, 0, 0], ["Te", "2d", "1/3", "2/3", 0.5]], "relaxed_in": "r²SCAN", "starting_structure": "a calculated one from the Open Quantum Materials Database"}, "values": {"filled_shells": {"Ti 3d": {"electrons_per_atom": 3.0, "centre_eV": -1.68, "lower_mark_eV": -4.9, "upper_mark_eV": -0.3}, "Ir 5d": {"electrons_per_atom": 7.9, "centre_eV": -3.6, "lower_mark_eV": -4.2, "upper_mark_eV": -2.2}, "Te 5s": {"electrons_per_atom": 1.6, "centre_eV": -13.36, "lower_mark_eV": -14.0, "upper_mark_eV": -11.0}, "Te 5p": {"electrons_per_atom": 4.4, "centre_eV": -5.3, "lower_mark_eV": -6.8, "upper_mark_eV": -3.1}}, "states_at_the_fermi_level_per_eV_per_atom": 0.76, "mean_states_per_eV_per_atom_in_ranges_from_the_fermi_level": {"−1.5 to 0 eV": 1.0, "−0.3 to 0 eV": 0.87, "0 to 0.3 eV": 0.69, "0 to 1.5 eV": 1.11}, "shares_at_the_fermi_level_percent": {"Ti 3d": 89, "Ir 5d": 4, "Te 5p": 1, "the rest": 7}, "states_at_the_fermi_level_per_eV_per_atom_of_its_element": {"Ti 3d": 1.01, "Ir 5d": 0.25, "Te 5s": 0.006, "Te 5p": 0.029}}, "ground_state": {"method": "r²SCAN", "program": "our DFT code", "energy_above_hull_meV_per_atom": 73, "magnetic_order": "none"}, "notes_on_the_results": {"notes": ["Within 1.5 eV of the Fermi level the density of states, per eV and atom and averaged over about 0.1 eV, is highest (1.72) at +1.05 eV. Within 1.5 eV of the Fermi level it is lowest (0.61) at +0.30 eV."]}, "run_times": {"this_property": ["Our DFT code, r²SCAN single point with density of states (9 atoms, 360 k-points, 2,299-point k-mesh for the density of states): 16 s on 16 vCPUs (AMD EPYC)."]}}